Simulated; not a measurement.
{"formula": "Na2Ca2NpO6", "space_group": "C2/m", "property": "effective masses", "method": {"name": "r²SCAN without spin–orbit coupling or phonons, as the bare bands' conductivity masses, averaged over each edge's carriers at 300 K", "program": "The DFT code and BoltzTraP2 26.3.1"}, "notes": ["A carrier's mass is the harmonic mean over directions.", "The distance to the next band is the least at one k-point, among the states within 0.1 eV of the edge.", "A density-of-states mass is that of one band with both spins which would hold as many carriers.", "The moments are held in their order, which a real crystal may have lost at 300 K. Another order, even of nearly the same energy, can halve or double a heavy mass.", "Values are capped at 50 mₑ. A heavier mass is only rough, and the interpolation's noise can make it far too light.", "In reality an actinide's 5f bands are much changed by spin–orbit coupling and by correlation, which are left out, so the figures for any edge that is made of them are only a rough guide.", "Coordinates of k are in the reciprocal axes of the conventional cell.", "The remaining notes are on the crystal's structure and ground state.", "A partly filled 5f shell has several states in r²SCAN, and a calculation can end in one that is up to 0.1 eV per atom above the lowest, with another gap and another ranking of the magnetic orders.", "The ground state's moments on neptunium are the spins alone, without the orbital moments that spin–orbit coupling brings. The real moments on neptunium, and their order, may be quite different, or they may vanish.", "r²SCAN puts the filled 5f levels of neptunium too high and the empty ones too low, so the real gap may be much wider than r²SCAN's, as it was by 1.5 to 2 eV in our tests of three dioxides.", "With spin–orbit coupling a gap in r²SCAN is usually too narrow, so it needn't be nearer the real one than the gap without.", "r²SCAN can choose the wrong magnetic order, or give one to a crystal that really has none."], "caution": "Some of these results are doubtful; see the notes after them.", "values": {"electron_mass_mₑ": 22, "electron_masses_by_direction_mₑ": {"normal to the bc plane": 18, "along b": 20, "along c": 30}, "electron_density_of_states_mass_mₑ": 11, "effective_density_of_conduction_states_at_300_K_per_cm3": 8.6e+20, "conduction_bottom_at": "zone-boundary point k = (0, 1, 0)", "distance_to_the_next_conduction_band_of_its_spin_eV": 0.02, "distance_to_the_conduction_bottom_of_the_other_spin_eV": 0.08, "hole_mass_mₑ": "over 50", "hole_masses_by_direction_mₑ": {"at 4° from c": "over 50", "along b": "over 50", "at 4° from the normal to the bc plane": "over 50"}, "hole_density_of_states_mass_mₑ": 32, "effective_density_of_valence_states_at_300_K_per_cm3": 4.6e+21, "valence_top_at": "zone-boundary point k = (0, 1, 0)", "distance_to_the_next_valence_band_of_its_spin_eV": 0.88, "distance_to_the_valence_top_of_the_other_spin_eV": 0.74}, "structure": {"cell": {"a": 5.977, "b": 10.048, "c": 5.806, "beta": 109.86}, "sites": [["Na", "4g", 0, 0.1703, 0], ["Ca", "4h", 0, 0.3375, 0.5], ["Np", "2c", 0, 0, 0.5], ["O", "4i", 0.2196, 0, 0.2962], ["O", "8j", 0.21, 0.1552, 0.7032]], "relaxed_in": "r²SCAN", "starting_structure": "a calculated one from the Alexandria database"}, "ground_state": {"method": "r²SCAN", "program": "dft", "energy_above_hull_meV_per_atom": 57, "magnetic_order": "ferromagnetic", "kind_of_order_is_decided_in_this_method": false}, "notes_on_the_results": {"notes": ["Holes, whose edge lies at the zone-boundary point k = (0, 1, 0): 800 mₑ at 4° from c, 2300 along b and 4400 at 4° from the normal to the bc plane, with a harmonic mean of 1600. Their density-of-states mass, that of one band with both spins which would hold as many carriers as all their valleys do, is 32.2 mₑ. At the edge's own wavevector, the next band of its spin lies 0.97 eV lower. Among the states within 0.1 eV of the edge, that vertical distance falls to about 0.88 eV. The other spin's edge lies about 0.74 eV lower.", "HSE06 puts the valence top at zone-boundary point k = (0, 1, 0.5), so the holes' masses may differ from these.", "The gap of these bands, 2.22 eV, is well under HSE06's, 4.20, so their edges may be other states than the real ones, or have other shapes.", "The remaining notes are on the crystal's structure and ground state.", "The magnetic order is undecided, since the lowest states are too close to rank with confidence."], "on_the_method": {"known_error": "We have no test on magnets or on bands as narrow as its electrons' and holes', whose masses depend strongly on the functional, and whose real carriers often hop as small polarons."}}, "run_times": {"this_property": ["r²SCAN single point with band energies, 5 runs (11 atoms, 294 k-points, spin-polarised): from 12 s (bands at 86 k-points) to 50 s (bands at 320 k-points) on 16 vCPUs, summing to 2.3 min.", "BoltzTraP2, band interpolation and Boltzmann transport (11 atoms, 9 bands, 144 irreducible k-points): 5 s on 4 vCPUs (AMD EPYC).", "Together these used 37 vCPU-minutes."]}}